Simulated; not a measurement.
{"formula": "Nb3CuC", "space_group": "Cmcm", "property": "relaxed structure and formation energy", "method": {"name": "r²SCAN", "program": "dft", "known_error": "On alloys and other crystals with few anions or none in our tests, it missed measured formation enthalpies by 0.05 eV per atom and volumes by 1.5% on average. Its competing phases and elements may have used any of our builds. Put on one zero, their energies agreed within 0.13 meV per atom in nine of ten, but about one magnetic run in fifty ended in another state."}, "notes": ["A learned potential took the relaxation's first steps, and DFT finished it. No distortion of lower symmetry was looked for, except any that an order of spins or orbitals brings, so the crystal may be unstable against one.", "In our tests the cohesive energies of 22 transition metals missed by 0.4 eV per atom on average, and a compound carries its elements' errors in proportion.", "The states at the Fermi level are averaged over about 0.1 eV.", "A label such as Nb1 counts that element's sites, in the structure's order.", "The formation energy is relative to bcc Nb, fcc Cu and graphite.", "Our list of phases has no other structure of this formula, so none was compared."], "structure": {"cell": {"a": 3.221, "b": 10.668, "c": 8.432}, "sites": [["Nb", "4c", 0, 0.0522, 0.25], ["Nb", "8f", 0, 0.3684, 0.053], ["Cu", "4c", 0, 0.7438, 0.25], ["C", "4a", 0, 0, 0]], "relaxed_in": "r²SCAN", "before_relaxation": {"source": "a calculated one from the Alexandria database", "space_group": "Cmcm", "cell": {"a": 3.229, "b": 10.752, "c": 8.502}, "sites": [["Nb", "4c", 0, 0.0501, 0.25], ["Nb", "8f", 0, 0.3685, 0.0519], ["Cu", "4c", 0, 0.7437, 0.25], ["C", "4a", 0, 0, 0]]}}, "values": {"formation_energy_eV_per_atom": -0.304, "energy_above_hull_meV_per_atom": 70, "cohesive_energy_eV_per_atom": 6.46, "band_gap_eV": 0.0, "states_at_fermi_level_per_eV_per_atom": 0.81, "unenhanced_sommerfeld_coefficient_mJ_per_K2_per_mol_of_atoms": 1.91, "density_g_per_cm3": 8.12, "volume_Å3_per_atom": 14.49, "magnetic_order": "none", "dimensions_of_bonding": 3, "is_polar": false, "nearest_neighbours_Å": {"Nb–C": 2.18, "Nb–Cu": 2.6}, "neighbours": {"Nb1": "2 C at 2.18 Å (150° apart), 2 Cu at 2.60 Å and 10 Nb (4 at 3.03, 4 at 3.14 and 2 at 3.22 Å)", "Nb2": "2 C at 2.18 Å (95° apart), 3 Cu (2 at 2.67 and 1 at 2.82 Å) and 10 Nb at 2.95 to 3.32 Å", "Cu": "8 Nb (2 at 2.60, 4 at 2.67 and 2 at 2.82 Å)", "C": "6 Nb at 2.18 Å [CNb₆ octahedron, angles 85 to 95°]"}, "shortest_distances_of_other_pairs_Å": {"Cu–Cu": 3.22}, "lowest_mixture_of_other_formulas": [{"formula": "Nb4Cu2C", "space_group": "Fd-3m", "share_of_atoms": 0.7, "formation_energy_eV_per_atom": -0.28, "structure_is_by_analogy": true}, {"formula": "Nb2C", "space_group": "Pnma", "share_of_atoms": 0.3, "formation_energy_eV_per_atom": -0.591, "structure_is_from": "the Materials Project"}], "energy_above_that_mixture_meV_per_atom": 70}, "notes_on_the_results": {"notes": ["The hull is built from a list of measured and predicted phases of these elements, in the same method. Most of those were relaxed by a learned potential and then loosely by DFT, which in a few left the potential's cell as it was. Where a further search of such a phase's structure and magnetic order ended lower and lowers the hull, that result counts.", "No lower state came from starting with parallel or opposed spins."]}, "run_times": {"relaxation_and_ground_state": ["The learned potential PET-MAD, first guess at the structure, which DFT may not use (10 atoms): 16 s on 4 vCPUs (AMD EPYC).", "r²SCAN single point, 9 runs (10 atoms): from 12 s (80 k-points, spin-polarised) to 36 s (288 k-points, spin-polarised, light settings) on 4 vCPUs (AMD EPYC), summing to 3.7 min.", "r²SCAN single point, 3 runs (spin-polarised, light settings): from 14 s to 24 s (both of those: 20 atoms, 144 k-points) on 16 vCPUs (AMD EPYC), summing to 53 s.", "r²SCAN relaxation (10 atoms, 288 k-points, 6 steps): 8 s on 16 vCPUs (AMD EPYC).", "r²SCAN single point with band energies (10 atoms, 288 k-points, bands at 274 k-points): 14 s on 16 vCPUs (AMD EPYC).", "Together these used 36 vCPU-minutes."]}}